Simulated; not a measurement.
{"material": "amorphous SiO₂/largely crystalline HfO₂ with an oxide layer of 50% Ba and 50% W", "family": "dipole layers between amorphous silica and largely crystalline hafnia", "design": {"dopant": "Ba", "codopant": "W", "share": 50}, "added_cations_1e14_per_cm2": {"Ba": 3.63, "W": 3.63}, "method": "Learned potentials made this structure. NEP89 quenched the two films, and PET-MAD relaxed them, and then, with every mass set to 25 u, melted the middle of the stack at 5000 K, held it at 3200 K for 4.5 ps, cooled it to 1400 K in 9 ps and then to 100 K, and relaxed it. r²SCAN at 500 eV (PAW, Γ point, dipole correction) then relaxed it for up to 12 steps, towards 0.12 eV/Å. Atoms tagged 0 stayed where the potentials put them, and those tagged 2 moved as one body. The undoped stacks' and crystalline oxides' values were calculated beforehand in the DFT code, with the same PAW files. A threshold shift is the vacuum step of a blank, which is the same stack with a layer of HfO₂, less this stack's.", "check_against_measurements": "This method missed its check: for six elements, differences between mean shifts were 0.32 V off, where 0.25 was allowed and predicting no change gives 0.44. That supports a large change's direction, and not its size. The other quantities are unchecked. No measured shift was compared for Ba. No measured shift was compared for W.", "limits": "There is no silicon channel, gate metal or fixed charge, and the layer was put at the interface by hand. The potentials have no explicit long-range electrostatics. PET-MAD's energies favour large dipoles more than r²SCAN's do, so it probably exaggerates differences between layers. The slab's free faces can set its gap. The melt's height is fixed by an assumed volume for each oxide, which the added thickness mostly repeats.", "note": "This is one small glass. Its step scatters from glass to glass by 0.6 to 1.2 V, depending on the layer, so only the mean of many is a prediction. A state's shares are as the DFT code divides it among the atoms, and another division would give other shares.", "zero_of_the_shifts": "The blank only adds HfO₂ to HfO₂, which should shift nothing, yet its vacuum step lies 0.26 ± 0.05 V from that of the stack with no layer, for an unknown cause. So the zero of these shifts is unsure by about that much, and those from the blank were mostly more negative than the measured ones.", "threshold_shift_of_all_cells_V": {"mean": -0.804, "standard_error": 0.086, "cells": 128, "mean_from_the_stack_with_no_layer": -0.54}, "r2SCAN": {"vacuum_step_hafnia_less_silica_eV": -0.917, "slab_gap_eV": 2.91, "highest_filled_state_shares": {"Si": 0.0, "O": 0.95, "Hf": 0.03, "Ba": 0.02, "W": 0.0}, "lowest_empty_state_shares": {"Si": 0.0, "O": 0.36, "Hf": 0.05, "Ba": 0.0, "W": 0.59}, "threshold_shift_V": -0.479, "largest_force_left_eV_per_angstrom": 0.293, "dopants": {"Ba": {"effective_coordination_number": 6.27, "oxygen_bond_angstrom": 2.776, "share_of_its_oxygens_on_Si": 0.27, "share_of_its_oxygens_on_Hf": 0.41}, "W": {"effective_coordination_number": 4.33, "oxygen_bond_angstrom": 1.825, "share_of_its_oxygens_on_Si": 0.0, "share_of_its_oxygens_on_Hf": 0.63}}, "Si_O_Si_bridges": 47, "oxygens_on_one_Si": 2, "O_O_bonds": 0}, "structure_from_the_learned_potentials": {"cell_angstrom": [10.5, 10.5, 30.0], "elements": "Si O O Si O O O O O O O O O O Si O O O O Si O Si O Si O O O Si O O Si O Si Si O O O O O Si O O Si Si Si Si Si O O O O O O Si Si O O O Si Si Si Si O O O O O O Si Si O O O O Hf O O Hf Hf O O Hf O O O O O Hf Hf O O Hf Hf O O Hf O O O O O Hf O O O Hf Hf Hf O O Hf O O O Hf O O O O O O O O Hf O Hf Hf Hf Hf O O O O O O O O Hf Hf Hf Hf O O O Ba O O O W Ba O O O O O O O O O O O Ba W O W O W Ba", "tags": "100111110011010010000000101011011001100100010100000110010011110011111001221221222221111112221121211121212221121212221122112211212111221212221111111111111111111111111111", "positions_angstrom": [[5.529, 5.21, 9.815], [6.033, 1.217, 6.222], [3.886, 8.082, 8.538], [3.324, 4.325, 11.668], [1.332, 1.198, 11.856], [0.535, 6.644, 11.776], [10.31, 0.438, 9.696], [6.934, 4.523, 10.267], [4.447, 2.524, 7.948], [1.002, 2.716, 5.185], [3.467, 2.832, 12.345], [7.639, 2.262, 11.256], [8.086, 0.843, 7.907], [1.331, 7.814, 9.567], [3.244, 1.565, 8.478], [6.092, 9.52, 7.754], [1.695, 4.426, 11.488], [9.304, 9.105, 7.956], [6.905, 5.936, 5.95], [1.547, 9.244, 5.789], [5.449, 5.414, 8.201], [9.769, 4.477, 8.417], [0.288, 3.91, 7.317], [2.596, 6.413, 5.912], [6.786, 0.059, 12.626], [10.462, 9.365, 5.509], [7.932, 10.234, 10.219], [6.982, 0.121, 6.924], [3.938, 5.514, 12.625], [4.184, 4.387, 10.284], [2.14, 1.703, 5.8], [9.413, 4.418, 11.577], [5.26, 6.579, 12.404], [4.805, 9.402, 8.725], [7.857, 9.764, 5.856], [9.0, 3.329, 9.244], [2.82, 8.28, 11.549], [8.753, 5.523, 7.727], [1.642, 5.239, 5.314], [2.907, 1.477, 11.614], [5.622, 3.816, 6.049], [9.032, 7.354, 5.893], [8.516, 5.862, 6.163], [7.812, 0.65, 11.611], [4.952, 2.414, 6.398], [0.114, 0.283, 11.32], [9.152, 8.893, 6.321], [4.192, 6.049, 5.892], [2.104, 0.169, 5.248], [2.278, 7.878, 5.207], [9.487, 4.816, 5.302], [2.955, 1.809, 10.026], [0.39, 9.218, 11.625], [5.515, 5.344, 6.565], [2.284, 7.912, 8.289], [5.059, 9.419, 10.323], [2.138, 6.531, 7.467], [2.01, 1.713, 7.436], [8.941, 10.392, 8.945], [1.286, 7.987, 11.159], [0.312, 5.171, 11.066], [8.218, 3.619, 10.644], [3.814, 0.082, 8.316], [1.738, 9.137, 7.392], [0.175, 5.303, 9.483], [9.345, 0.661, 12.22], [5.503, 6.537, 10.771], [3.736, 0.184, 12.126], [4.183, 9.189, 11.671], [0.465, 4.179, 5.727], [3.65, 2.209, 5.45], [4.986, 8.206, 12.704], [7.289, 10.099, 24.749], [2.041, 3.088, 24.766], [10.323, 6.633, 19.538], [2.041, 10.093, 24.754], [4.484, 6.585, 24.815], [2.4, 8.351, 20.714], [5.913, 3.088, 23.275], [9.728, 3.092, 24.812], [7.288, 3.096, 24.742], [0.668, 10.094, 23.282], [9.73, 6.595, 24.806], [1.857, 9.773, 15.224], [6.925, 5.531, 18.802], [7.167, 7.004, 16.426], [7.5, 0.738, 16.073], [4.947, 10.0, 19.427], [7.667, 4.854, 20.704], [2.041, 6.595, 24.765], [4.484, 3.083, 24.81], [0.67, 3.095, 23.291], [4.799, 2.958, 19.257], [6.056, 3.038, 17.547], [10.053, 4.843, 22.997], [4.986, 6.759, 19.297], [2.077, 8.341, 22.802], [0.918, 10.085, 21.147], [8.706, 10.117, 20.841], [0.848, 3.212, 20.87], [7.325, 8.343, 22.797], [2.604, 4.93, 20.755], [10.052, 8.344, 22.991], [6.269, 6.553, 21.112], [2.08, 4.846, 22.809], [8.583, 8.344, 24.379], [3.333, 1.336, 24.388], [7.542, 1.315, 20.655], [8.808, 6.535, 20.967], [7.327, 4.851, 22.793], [2.378, 1.254, 20.69], [4.484, 10.086, 24.813], [3.565, 6.721, 20.957], [9.73, 10.094, 24.805], [8.58, 1.343, 24.376], [7.324, 1.344, 22.791], [4.418, 4.865, 19.748], [2.174, 4.533, 15.564], [10.052, 1.346, 22.992], [4.797, 1.336, 22.991], [3.704, 1.194, 19.078], [3.734, 8.38, 19.092], [4.802, 4.84, 23.0], [3.333, 8.335, 24.388], [6.215, 3.12, 20.953], [7.623, 8.298, 20.695], [8.58, 4.843, 24.38], [2.644, 5.298, 17.3], [5.914, 10.089, 23.28], [6.182, 10.11, 21.15], [8.143, 4.503, 16.14], [1.582, 5.458, 19.044], [2.077, 1.348, 22.803], [4.8, 8.337, 22.997], [9.316, 4.696, 19.288], [7.29, 6.594, 24.759], [8.727, 3.017, 20.873], [0.671, 6.594, 23.288], [5.919, 6.59, 23.285], [3.336, 4.836, 24.393], [10.214, 9.975, 19.431], [3.498, 10.074, 20.978], [6.295, 8.381, 19.198], [0.222, 3.273, 17.782], [5.296, 4.505, 15.238], [3.382, 3.518, 17.838], [3.375, 2.99, 20.905], [4.4, 6.168, 17.386], [6.025, 1.278, 16.834], [7.224, 8.982, 14.447], [0.051, 9.815, 17.302], [9.046, 1.395, 19.064], [10.006, 8.163, 14.899], [9.042, 8.261, 19.202], [1.015, 8.331, 19.268], [6.299, 1.139, 19.058], [1.003, 6.567, 21.217], [6.349, 6.151, 13.458], [9.742, 6.437, 17.381], [0.975, 1.26, 19.218], [4.939, 1.806, 15.524], [2.224, 1.642, 16.664], [0.756, 8.704, 16.052], [1.637, 7.188, 16.485], [8.048, 5.804, 17.314], [5.127, 10.255, 17.296], [10.167, 2.863, 19.402], [0.047, 5.44, 14.752]]}, "structure_after_r2SCAN": {"cell_angstrom": [10.5, 10.5, 30.0], "elements": "Si O O Si O O O O O O O O O O Si O O O O Si O Si O Si O O O Si O O Si O Si Si O O O O O Si O O Si Si Si Si Si O O O O O O Si Si O O O Si Si Si Si O O O O O O Si Si O O O O Hf O O Hf Hf O O Hf O O O O O Hf Hf O O Hf Hf O O Hf O O O O O Hf O O O Hf Hf Hf O O Hf O O O Hf O O O O O O O O Hf O Hf Hf Hf Hf O O O O O O O O Hf Hf Hf Hf O O O Ba O O O W Ba O O O O O O O O O O O Ba W O W O W Ba", "tags": "100111110011010010000000101011011001100100010100000110010011110011111001221221222221111112221121211121212221121212221122112211212111221212221111111111111111111111111111", "positions_angstrom": [[5.542, 5.19, 9.795], [6.033, 1.217, 6.222], [3.886, 8.082, 8.538], [3.295, 4.32, 11.577], [1.285, 1.228, 11.868], [0.503, 6.652, 11.753], [10.28, 0.449, 9.713], [6.941, 4.512, 10.25], [4.447, 2.524, 7.948], [1.002, 2.716, 5.185], [3.428, 2.855, 12.309], [7.637, 2.242, 11.231], [8.086, 0.843, 7.907], [1.316, 7.821, 9.553], [3.244, 1.565, 8.478], [6.092, 9.52, 7.754], [1.689, 4.418, 11.349], [9.304, 9.105, 7.956], [6.905, 5.936, 5.95], [1.547, 9.244, 5.789], [5.449, 5.414, 8.201], [9.769, 4.477, 8.417], [0.288, 3.91, 7.317], [2.596, 6.413, 5.912], [6.674, 0.096, 12.59], [10.462, 9.365, 5.509], [7.91, 10.211, 10.216], [6.982, 0.121, 6.924], [3.858, 5.562, 12.501], [4.211, 4.343, 10.238], [2.14, 1.703, 5.8], [9.385, 4.422, 11.557], [5.242, 6.568, 12.32], [4.805, 9.402, 8.725], [7.857, 9.764, 5.856], [9.01, 3.31, 9.225], [2.801, 8.276, 11.515], [8.753, 5.523, 7.727], [1.642, 5.239, 5.314], [2.864, 1.48, 11.618], [5.622, 3.816, 6.049], [9.032, 7.354, 5.893], [8.516, 5.862, 6.163], [7.763, 0.621, 11.614], [4.952, 2.414, 6.398], [0.074, 0.288, 11.339], [9.152, 8.893, 6.321], [4.192, 6.049, 5.892], [2.104, 0.169, 5.248], [2.278, 7.878, 5.207], [9.487, 4.816, 5.302], [2.932, 1.783, 10.024], [0.383, 9.228, 11.612], [5.515, 5.344, 6.565], [2.284, 7.912, 8.289], [5.049, 9.428, 10.321], [2.138, 6.531, 7.467], [2.01, 1.713, 7.436], [8.927, 10.386, 8.954], [1.262, 7.989, 11.144], [0.295, 5.181, 11.054], [8.213, 3.589, 10.616], [3.814, 0.082, 8.316], [1.738, 9.137, 7.392], [0.13, 5.339, 9.476], [9.295, 0.649, 12.229], [5.492, 6.545, 10.698], [3.678, 0.171, 12.127], [4.153, 9.187, 11.648], [0.465, 4.179, 5.727], [3.65, 2.209, 5.45], [4.944, 8.177, 12.674], [6.071, 10.345, 24.372], [0.823, 3.334, 24.389], [9.117, 6.899, 19.174], [0.823, 10.339, 24.377], [3.266, 6.831, 24.438], [1.193, 8.584, 20.332], [4.695, 3.334, 22.898], [8.51, 3.338, 24.435], [6.07, 3.342, 24.365], [-0.55, 10.34, 22.906], [8.512, 6.842, 24.429], [0.794, 10.032, 14.922], [5.655, 5.739, 18.469], [6.02, 7.032, 16.126], [6.346, 1.266, 15.738], [3.75, 10.207, 19.041], [6.411, 5.117, 20.339], [0.823, 6.842, 24.388], [3.266, 3.329, 24.433], [-0.548, 3.341, 22.914], [3.523, 3.199, 18.906], [4.843, 3.314, 17.272], [8.836, 5.089, 22.62], [3.75, 6.97, 18.892], [0.859, 8.587, 22.426], [-0.28, 10.321, 20.761], [7.496, 10.36, 20.479], [-0.41, 3.565, 20.469], [6.107, 8.589, 22.421], [1.362, 5.176, 20.382], [8.834, 8.59, 22.614], [5.048, 6.796, 20.749], [0.862, 5.092, 22.433], [7.365, 8.59, 24.003], [2.115, 1.582, 24.011], [6.32, 1.56, 20.284], [7.595, 6.788, 20.597], [6.109, 5.097, 22.416], [1.187, 1.444, 20.316], [3.266, 10.332, 24.436], [2.347, 6.97, 20.57], [8.512, 10.34, 24.428], [7.362, 1.589, 24.0], [6.106, 1.59, 22.414], [3.178, 5.095, 19.408], [0.79, 4.74, 15.223], [8.834, 1.593, 22.616], [3.579, 1.583, 22.614], [2.484, 1.389, 18.671], [2.512, 8.624, 18.692], [3.584, 5.086, 22.623], [2.115, 8.581, 24.011], [4.988, 3.352, 20.597], [6.404, 8.532, 20.325], [7.362, 5.089, 24.003], [1.362, 5.535, 16.897], [4.696, 10.335, 22.903], [4.976, 10.349, 20.76], [7.035, 4.549, 15.948], [0.349, 5.706, 18.666], [0.859, 1.594, 22.426], [3.583, 8.583, 22.62], [8.007, 4.98, 18.87], [6.072, 6.841, 24.382], [7.508, 3.269, 20.468], [-0.547, 6.84, 22.911], [4.701, 6.836, 22.908], [2.118, 5.083, 24.016], [8.981, 10.224, 19.062], [2.314, 10.292, 20.616], [5.079, 8.584, 18.831], [-1.053, 3.536, 17.424], [4.334, 4.762, 15.121], [2.129, 3.76, 17.478], [2.112, 3.207, 20.527], [3.167, 6.361, 17.005], [4.829, 1.561, 16.551], [6.414, 9.326, 14.728], [-1.162, 10.078, 16.913], [7.809, 1.619, 18.679], [8.962, 8.41, 14.548], [7.814, 8.516, 18.812], [-0.205, 8.584, 18.885], [5.065, 1.387, 18.694], [-0.204, 6.818, 20.837], [6.325, 6.029, 13.323], [8.597, 6.649, 17.018], [-0.268, 1.539, 18.891], [3.666, 2.054, 15.293], [0.903, 2.035, 16.149], [-0.321, 8.968, 15.73], [0.553, 7.482, 16.208], [6.951, 5.884, 17.074], [4.15, 10.397, 16.916], [8.945, 3.092, 19.037], [-1.405, 5.684, 14.281]]}, "run_times": ["melt and quench of 2 cells with the learned potential PET-MAD, 64 runs (168 atoms): 2,217 to 6,016 s each on 4 vCPUs (AMD EPYC, Intel Xeon).", "r²SCAN relaxation, 128 runs (168 atoms): 144 to 1,282 s each on 16 vCPUs (AMD EPYC, Intel Xeon).", "HSE06 single point, 4 runs (168 atoms): 447 to 1,241 s each on 16 vCPUs (AMD EPYC, Intel Xeon)."]}